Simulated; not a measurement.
{"formula": "Y4SiPTe2", "space_group": "P2/m", "property": "electric field gradients and quadrupole couplings", "method": {"name": "r²SCAN+rVV10", "program": "dft", "known_error": "In our tests on 74 crystals, 83 quadrupole couplings of various elements lay typically 10% from the measured ones, and within 25% four times in five, though small ones can be far off."}, "notes": ["The gradients are for atoms at rest. Vzz is the tensor's principal value of largest size. A site's number counts its element's sites in the structure's order.", "Spin–orbit coupling is left out, which can move the gradients at and beside Te. In our tests it moved some heavy elements' by next to nothing, and Bi's in Bi₂Se₃ by over half."], "caution": "Some of these results are doubtful; see the notes after them.", "values": {"sites": {"Y1": {"Vzz_1e21_V_per_m2": -1.72, "asymmetry": 0.23}, "Y2": {"Vzz_1e21_V_per_m2": 1.81, "asymmetry": 0.44}, "Si": {"Vzz_1e21_V_per_m2": 0.31, "asymmetry": 0.11}, "P": {"Vzz_1e21_V_per_m2": -0.43, "asymmetry": 0.75, "Vzz_axis": "along a"}, "Te1": {"Vzz_1e21_V_per_m2": 2.8, "asymmetry": 0.18}, "Te2": {"Vzz_1e21_V_per_m2": 3.78, "asymmetry": 0.17}}}, "structure": {"cell": {"a": 7.217, "b": 4.167, "c": 7.437, "beta": 108.97}, "sites": [["Y", "2m", 0.2612, 0, 0.7856], ["Y", "2n", 0.2397, 0.5, 0.2172], ["Si", "1a", 0, 0, 0], ["P", "1e", 0.5, 0.5, 0], ["Te", "1f", 0, 0.5, 0.5], ["Te", "1g", 0.5, 0, 0.5]], "relaxed_in": "r²SCAN+rVV10", "starting_structure": "a calculated one from the Alexandria database"}, "ground_state": {"method": "r²SCAN+rVV10", "program": "dft", "energy_above_hull_meV_per_atom": 1, "magnetic_order": "none"}, "notes_on_the_results": {"notes": ["By Löwdin's projections, P's p orbital along the axis of Vzz holds 1.37 electrons, and the two across it 1.37 each on average. These counts move charge from anions to cations, so they compare only between sites with like neighbours, and to about 0.03 electron. In our tests an imbalance of under 0.2 electron followed the gradient poorly.", "At Y1, Y2, Si, Te1 and Te2, a coarser mesh of k-points may change the gradient by up to a quarter, or by 0.04 × 10²¹ V/m² where it is small."]}, "run_times": {"this_property": ["r²SCAN+rVV10 single point with electric field gradients, 2 runs (8 atoms): 19 s (936 k-points) and 28 s (1,936 k-points) on 16 vCPUs (AMD EPYC).", "r²SCAN+rVV10 single point (8 atoms, 420 k-points): 15 s on 16 vCPUs (AMD EPYC).", "Together these used 17 vCPU-minutes."]}}